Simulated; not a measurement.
{"formula": "PaIrSn", "space_group": "F-43m", "property": "refractive index and optical absorption", "method": {"name": "r²SCAN by independent particles, moved to HSE06's gap, without excitons, local fields, phonons or spin–orbit coupling", "program": "dft", "known_error": "In our tests on 54 crystals with direct gaps over 1.2 eV, it missed the refractive index measured below the gap by 3% on average, while Abbe numbers were about a quarter too high, and absorption near the edge was often only half the measured."}, "notes": ["The onsets share the error of HSE06's gap. In our three tests on gaps that end in an empty f level, HSE06 without spin–orbit coupling lay 0 to 1.1 eV above the measured optical gap.", "The remaining notes are on the crystal's structure and ground state.", "Few compounds of Pa have been made, so a missing competing phase is likelier than usual.", "The ground state's two gaps alone don't show whether spin–orbit coupling has inverted the bands.", "In an intermetallic compound, boride, carbide or silicide of a transition metal, the gap in r²SCAN can be too wide as well as too narrow.", "With spin–orbit coupling a gap in r²SCAN is usually too narrow, unless the bands are inverted, so it needn't be nearer the real one than the gap without."], "caution": "Some of these results are doubtful; see the notes after them.", "structure": {"cell": {"a": 6.594}, "sites": [["Pa", "4a", 0, 0, 0], ["Ir", "4c", 0.25, 0.25, 0.25], ["Sn", "4b", 0.5, 0.5, 0.5]], "relaxed_in": "r²SCAN", "starting_structure": "a calculated one from the Alexandria database"}, "values": {"refractive_index_at_long_wavelengths": 4.89, "electronic_permittivity": 23.9, "refractive_index_at_589_nm": 3.46, "abbe_number": null, "onset_of_direct_absorption_at_1_per_μm_eV": 1.07, "onset_above_band_gap_eV": 0.19, "onset_of_direct_absorption_at_10_per_μm_eV": 1.12, "direct_absorption_at_589_nm_per_μm": 44, "efficiency_of_an_ideal_solar_cell_0.5_μm_thick_by_direct_absorption_percent": 24.6}, "ground_state": {"method": "r²SCAN", "program": "dft", "energy_above_hull_meV_per_atom": 0, "magnetic_order": "none"}, "notes_on_the_results": {"notes": ["Every transition is moved up by 0.64 eV, which makes the least direct gap 1.07 eV, as in HSE06. The band gap in HSE06 is 0.89 eV, and without phonons nothing is absorbed between the two.", "The transition across r²SCAN's least direct gap, at L, is weak: its Kane energy 2|p|²/m is 0.36 eV, as a mean over polarisations. That is summed over the 2 transitions within about 0.03 eV of the lowest. No transition at that point up to 3.0 eV higher has a mean Kane energy of 1 eV. But absorption is strong just above that gap, so the transition across the least direct gap doesn't describe the edge.", "Up to 8 eV, the mean ε₂, smoothed by 0.1 eV, has peaks of 27 at 1.3 eV, 33 at 1.8 eV, 22 at 4.7 eV and 9.8 at 7.6 eV.", "Light of 589 nm lies above the direct gap, so the index there is the real part of a complex one, which we haven't tested and which can change fast with the wavelength. The index doesn't rise from 656 nm to 486, where it is 3.93 and 2.45, so it has no Abbe number.", "Sunlight (AM1.5G) offers 52.1 mA/cm² above the band gap of 0.89 eV, of which a film 500 nm thick on a mirror, with no reflection at its front, absorbs 44.8 by direct transitions. With only the radiative loss of a perfect absorber with that gap, a film's efficiency would be 24.6%. That is as uncertain as the absorption near the edge.", "The shift exceeds the gap that it corrects, so the strength of the absorption near the edge is uncertain. If p, d or f levels of Pa and Ir form a band edge, spin–orbit coupling mixes them, which can brighten a weak or forbidden transition, though not one that parity forbids. r²SCAN misplaces the f levels of Pa, so the transitions from or to them are unreliable.", "Spin–orbit coupling, which is left out, narrows the least direct gap by 0.12 eV, and may move the onsets by as much."]}, "run_times": {"this_property": ["HSE06 single point with band energies (3 atoms, 6×6×6 k-mesh, bands at 3 k-points): 21 s on 16 vCPUs (Intel Xeon).", "r²SCAN single point with independent-particle optics (3 atoms, 432 k-points, 54 bands, k·p interpolation between the k-points): 16 s on 4 vCPUs (AMD EPYC).", "r²SCAN single point with independent-particle optics (3 atoms, 432 k-points, 1 k-point for the optics, 22 empty bands): 6 s on 4 vCPUs (AMD EPYC).", "Together these used 7.1 vCPU-minutes."]}}